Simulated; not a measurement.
{"formula": "C9H10AgNO2", "space_group": "P2_1", "property": "surface energy and band edges", "of": {"face": "(0 1 0)", "terminations": ["H (out of OH), with H at 0.47 Å, C at 0.84 Å, C at 1.11 Å, H (out of 3 H) at 1.40 Å, CH at 1.59 Å, C at 2.17 Å, CH at 2.43 Å, C at 2.70 Å, CH at 2.97 Å, OH at 3.14 Å, H at 3.30 Å, H at 3.60 Å, AgC2NH at 3.77 Å, C at 3.98 Å, C at 4.24 Å, O at 4.33 Å and 3 H at 4.56 Å beneath it as cut", "2 H (out of 3 H), with O at 0.25 Å, AgC2NH at 0.81 Å, H at 1.28 Å, O (out of OH) at 1.42 Å and CH at 1.61 Å beneath it as cut"]}, "method": {"name": "r²SCAN+rVV10 on a slab", "program": "dft"}, "notes": ["The cut isn't flat, but goes round some atoms.", "The cut breaks only hydrogen bonds, 1.5 H···O (1.89 Å) per nm², for the two new faces together.", "The slab's two sides differ, so its energy and stress are their means, and any pair of numbers is in the order of the terminations.", "The slab is bare and stoichiometric. A learned potential (PET-OMat) chose its cut.", "The remaining notes are on the crystal's structure and ground state.", "r²SCAN+rVV10 puts Cu's and Ag's filled d levels too high, so such a compound's gap is typically 0.6 to 1.1 eV too narrow, and can close."], "caution": "Some of these results are doubtful; see the notes after them.", "structure": {"cell": {"a": 7.23, "b": 6.264, "c": 9.706, "beta": 105.96}, "sites": [["Ag", "2a", 0.077, -0.0081, 0.1127], ["C", "2a", 0.0435, 0.4342, 0.2689], ["C", "2a", 0.0524, 0.1348, 0.4257], ["C", "2a", 0.0513, 0.7644, 0.6862], ["C", "2a", 0.2365, 0.4768, 0.3367], ["C", "2a", 0.2433, 0.1797, 0.4954], ["C", "2a", 0.2636, 0.7285, 0.7482], ["C", "2a", 0.3161, 0.5214, 0.8346], ["C", "2a", 0.3358, 0.3512, 0.4516], ["C", "2a", 0.465, 0.0141, 0.112], ["O", "2a", 0.385, 0.1076, -0.0022], ["O", "2a", 0.3766, 0.921, 0.1919], ["N", "2a", 0.2292, 0.516, 0.9552], ["H", "2a", 0.02, 0.5033, 0.5386], ["H", "2a", 0.0374, 0.0371, 0.8171], ["H", "2a", 0.2821, 0.64, 1.0228], ["H", "2a", 0.2771, 0.3786, 1.0104], ["H", "2a", 0.2647, 0.3827, 0.7667], ["H", "2a", 0.3072, 0.6115, 0.3021], ["H", "2a", 0.3191, 0.0842, 0.5866], ["H", "2a", 0.3267, 0.8629, 0.8172], ["H", "2a", 0.3325, 0.7201, 0.661], ["H", "2a", 0.4829, 0.3884, 0.5098]], "relaxed_in": "r²SCAN+rVV10", "starting_structure": "a measured one from the Crystallography Open Database", "slab": {"atoms": 184, "thickness_A": 25.1, "surface_cell": {"a": 7.23, "b": 10.39, "gamma": 64.0}}}, "values": {"mean_surface_energy_J_per_m2": null, "ionisation_energy_eV": null, "electron_affinity_eV": null}, "ground_state": {"method": "r²SCAN+rVV10", "program": "dft", "energy_above_hull_meV_per_atom": 170, "magnetic_order": "none"}, "notes_on_the_results": {"notes": ["As cut, the slab has an electric field inside, from a polar cut or from charge that passes between its sides, and it wasn't relaxed. Another termination of this face needn't have one. Such a field tilts a slab's levels, and makes its energy depend on its thickness. So its figures are unreliable, and none is given as a value.", "The remaining notes are on the crystal's structure and ground state.", "Its volume ends 6% smaller than in the measured structure from which it began. The calculation leaves out thermal and zero-point expansion."], "on_the_method": {"known_error": "None applies, since it gives no value."}}, "run_times": {"this_property": ["The learned potential PET-OMat, first guess at the structure, which DFT may not use (46 atoms): 20 s on 4 vCPUs (AMD EPYC).", "The learned potential PET-OMat, screening and relaxations of candidate slabs, 8 runs: from 7 s (at most 128 atoms) to 14 min (at most 200 atoms, 10 faces) on 16 vCPUs, summing to 37 min.", "r²SCAN+rVV10 relaxation in a fixed cell, 6 runs (cell with vacuum): from 88 s (92 atoms, 9 k-points, 13 steps) to 3.9 min (184 atoms, 3 k-points, 22 steps) on 16 vCPUs, summing to 16 min.", "r²SCAN+rVV10 single point, 16 runs: from 11 s (46 atoms, 36 k-points) to 2.5 min (276 atoms, 6 k-points, cell with vacuum) on 16 vCPUs (Intel Xeon), summing to 12 min.", "r²SCAN+rVV10 single point with band energies, 4 runs: from 8 s (46 atoms, 18 k-points, bands at 1 k-point) to 6.5 min (276 atoms, 6 k-points, bands at 17 k-points, cell with vacuum) on 16 vCPUs (Intel Xeon), summing to 11 min.", "r²SCAN+rVV10 single point with band energies (46 atoms, 12 k-points, bands at 1 k-point): 13 s on 4 vCPUs (Intel Xeon).", "HSE06 single point with band energies (46 atoms, 12 k-points, bands at 2 k-points): 29 s on 16 vCPUs (Intel Xeon).", "HSE06 single point, 3 runs (cell with vacuum): from 44 s (92 atoms, 4 k-points) to 2.6 min (184 atoms, 2 k-points) on 16 vCPUs (Intel Xeon), summing to 4.3 min.", "Together these used 22 vCPU-hours.", "These runs were for 4 cuts of its faces together."]}}